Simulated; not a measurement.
{"formula": "IrSi2", "space_group": "Fm-3m", "property": "orbital make-up of the electronic states", "method": {"name": "r²SCAN, with Löwdin's projections of the states", "program": "our DFT code", "known_error": "In our tests on 61 crystals, our DFT code and VASP agreed within 0.05 eV on a centre and 1 point on a share nine times in ten, but another choice of orbitals often changes a share by 10 to 60% of itself, and typically moves a centre by 0.1 eV, or by 0.3 for an early metal's d and 0.7 for a metal's p."}, "notes": ["Our DFT code projects the states on free atoms' orbitals, made orthogonal by Löwdin's method, and our own script averages over energy, so counts and shares are approximate.", "A shell's centre is the mean energy of the middle 80% of its filled states, over all its element's atoms, and its marks are the means around their 10% and 90% points. Its count includes its share of the bonds, so a formally empty shell has one too.", "Energies are from the Fermi level, and states are counted down to −12 eV, or −17 for Si 3p. A shell may have gaps between its marks, so its centre is a mean and needn't be a level. Weight in a distant band can pull a mark far out, and the centre too.", "Densities of states are of both spins, and are converged to about 5%, except beside narrow peaks and in dips. Those at the Fermi level are averaged over about 0.1 eV, so beside a steep edge they take in its tail.", "The rest of the states lies in shells that aren't named, such as most elements' outer s, or in no orbital, as between the atoms. Most metals' empty p shells aren't projected on, so their neighbours' counts and shares take in part of that weight.", "These states are calculated without spin–orbit coupling, which would split Ir 5d."], "structure": {"cell": {"a": 5.677}, "sites": [["Ir", "4a", 0, 0, 0], ["Si", "8c", 0.25, 0.25, 0.25]], "relaxed_in": "r²SCAN", "starting_structure": "a calculated one from the Materials Project"}, "values": {"filled_shells": {"Ir 5d": {"electrons_per_atom": 8.2, "centre_eV": -3.88, "lower_mark_eV": -7.0, "upper_mark_eV": -1.5}, "Si 3p": {"electrons_per_atom": 2.6, "centre_eV": -4.58, "lower_mark_eV": -9.2, "upper_mark_eV": -0.7}}, "states_at_the_fermi_level_per_eV_per_atom": 0.31, "mean_states_per_eV_per_atom_in_ranges_from_the_fermi_level": {"−1.5 to 0 eV": 0.49, "−0.3 to 0 eV": 0.36, "0 to 0.3 eV": 0.27, "0 to 1.5 eV": 0.2}, "shares_at_the_fermi_level_percent": {"Si 3p": 50, "Ir 5d": 30, "the rest": 20}, "states_at_the_fermi_level_per_eV_per_atom_of_its_element": {"Ir 5d": 0.28, "Si 3p": 0.23}}, "ground_state": {"method": "r²SCAN", "program": "our DFT code", "energy_above_hull_meV_per_atom": 58, "magnetic_order": "none"}, "notes_on_the_results": {"notes": ["Within 1.5 eV of the Fermi level the density of states, per eV and atom and averaged over about 0.1 eV, is highest (0.72) at −0.75 eV. It stays above half of that from −2.18 to −0.12 eV, which reaches beyond those 1.5 eV. Within 1.5 eV of the Fermi level it is lowest (0.14) at +1.05 eV."]}, "run_times": {"this_property": ["Our DFT code, r²SCAN single point with density of states (3 atoms, 11×11×11 k-mesh, 20×20×20 k-mesh for the density of states): 6 s on 4 vCPUs (AMD EPYC)."]}}